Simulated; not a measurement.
{"formula": "Ti(SeO3)2", "space_group": "P2_1/c", "property": "point defect", "of": {"defect": "Cl on O's site", "site": ["O", "4e", 0.1003, 0.053, 0.7526]}, "method": {"name": "HSE06 supercell at one k-point, with the atoms held where r²SCAN left them after a search in PBEsol, and corrected for its size", "program": "VASP 6.6.1, with our DFT code for the band gap and the permittivities, and pydefect 0.10.1 for the correction", "known_error": "Twenty donors' levels were 0.13 eV from measured ones on average, but the eight deeper than 0.1 eV were 0.3 off and the worst 1.2."}, "notes": ["Charges from +1 to −1 were calculated, in a supercell of 54 atoms whose images lie 9.6 Å apart. There, at one mean-value k-point, away from Γ, VASP relaxed twelve defect structures with PBEsol, and then, with r²SCAN, the best at each charge that the defect held. A relaxation stops, often at its first step in the second functional, once it is predicted to gain under 4 meV more in the first or 8 meV in the second, and that gain is counted. One that runs out of steps may have up to 50 meV left. The size correction (after Kumagai and Oba) uses a static permittivity of 20 to 33 by axis. Of three sites it is on the one that is lowest at a charge of +1, by 0.49 and 0.66 eV in PBEsol. Its other charges were started only there, and on another site its levels may differ.", "Only the nearest neighbours are listed, so longer bonds may be left out.", "In such a compound of Ti, HSE06's gap may be too wide as well as too narrow, and the levels' depths err with it.", "The remaining notes are on the crystal's structure and ground state.", "The gap in r²SCAN is typically 20 to 30% too narrow, by our tests."], "caution": "Some of these results are doubtful; see the notes after them.", "structure": {"cell": {"a": 4.772, "b": 8.333, "c": 6.846, "beta": 110.92}, "sites": [["Ti", "2a", 0, 0, 0], ["Se", "4e", 0.3655, 0.1419, 0.6786], ["O", "4e", 0.1003, 0.053, 0.7526], ["O", "4e", 0.26, 0.1615, 0.1715], ["O", "4e", 0.3342, 0.6538, 0.5931]], "relaxed_in": "r²SCAN", "starting_structure": "a measured one from the Crystallography Open Database"}, "values": {"host_band_gap_eV": 4.03, "stable_charges": null, "transition_levels": [{"charges": "+1/-1", "above_valence_band_eV": null, "below_conduction_band_eV": null}]}, "ground_state": {"method": "r²SCAN", "program": "our DFT code", "energy_above_hull_meV_per_atom": 0, "magnetic_order": "none"}, "notes_on_the_results": {"notes": ["VASP then ran HSE06 on three of the defect's structures and on the perfect cell, with the atoms held. Those are the states that were stable in r²SCAN or might become so, and the hybrid hasn't tested any other charge. The valence-band top is the perfect cell's highest level, moved by r²SCAN's step from its k-point to the true top, and the gap of 4.0 eV is HSE06's by our DFT code.", "The study in r²SCAN has these doubts. At a charge of −1, but for the move of the conduction-band bottom to HSE06's, electrons are bound hardly more deeply than in the perfect crystal, if at all, and may lie on the host. So that charge isn't counted. Whether a charge more negative than +1 is stable isn't known, since that turns on an energy that this method can't give. The hybrid ran only on its structures, so a level beside a charge of −1 isn't settled here either.", "As the Fermi level rises through the gap, the defect's charge seems to go from +1 to −1. (+1/−1) isn't settled, and came out 3.13 eV above the valence-band top and 0.90 eV below the conduction-band bottom. It takes more than one electron at once (negative U), and there the charge 0 lies 0.12 eV higher.", "Counting from the valence-band top, the study from r²SCAN's energies, in the same gap, has (+1/−1) at 2.96 eV. Not all of that study's levels are settled.", "At a charge of +1, it has 1 Se at 2.27 Å and 1 Ti at 2.71 Å, where O had 1 Se at 1.69 Å and 1 Ti at 1.97 Å, and lies 0.4 Å off the site. At a charge of −1, it has 1 Ti at 2.29 Å, where O had 1 Se at 1.69 Å and 1 Ti at 1.97 Å, and lies 0.3 Å off the site, and one Se atom has moved 1.5 Å away from the defect's site."]}, "run_times": {"this_property": ["Our DFT code, r²SCAN single point (18 atoms, 40 k-points): 12 s on 4 vCPUs (AMD EPYC).", "Our DFT code, HSE06 single point with band energies (18 atoms, 40 k-points, bands at 5 k-points): 81 s on 16 vCPUs (AMD EPYC).", "Our DFT code, r²SCAN single point with band energies (18 atoms, 90 k-points, bands at 4 k-points): 23 s on 4 vCPUs (Intel Xeon).", "Our DFT code, r²SCAN DFPT Γ-point phonons, permittivity and Born charges with their ground state (18 atoms, 60 k-points, further k-points of its own for the field's response): 32 s on 16 vCPUs (AMD EPYC).", "pydefect, finite-size charge corrections, 13 runs: 2 to 4 s each on 4 vCPUs, summing to 31 s.", "Its runs, timed or not, include those on the perfect crystal, and the semilocal search for the defect's structures."]}}